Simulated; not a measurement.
{"formula": "Ag2FeScO4", "space_group": "P-3m1", "property": "band gap", "method": {"name": "HSE06, without phonons or spin–orbit coupling", "program": "dft", "known_error": "In our tests on 44 magnetic insulators of 3d metals, HSE06 missed the measured gap, mostly an edge of absorption, by 0.7 eV on average, and was usually too wide."}, "notes": ["Whether the gap is direct is judged in the zone of the magnetic cell, which is 4 times as large as the crystal's primitive cell and folds its bands.", "Excitations within a partly filled d shell can absorb light far below this gap.", "The remaining notes are on the crystal's structure and ground state.", "r²SCAN+U can choose the wrong magnetic order, or give one to a crystal that really has none."], "caution": "The crystal's structure or ground state is in some doubt; see the notes after the results.", "values": {"band_gap_eV": 2.78, "gap_type": "direct", "least_direct_gap_eV": 2.78, "sizes_of_the_largest_moments_within_atomic_spheres_μB": {"Fe": 4.07}}, "structure": {"cell": {"a": 3.129, "c": 12.405}, "sites": [["Ag", "2d", "1/3", "2/3", 0.2472], ["Fe", "1a", 0, 0, 0], ["Sc", "1b", 0, 0, 0.5], ["O", "2d", "1/3", "2/3", 0.0793], ["O", "2d", "1/3", "2/3", 0.4149]], "relaxed_in": "r²SCAN+U (U = 2.5 eV on Fe)", "starting_structure": "a calculated one from the Open Quantum Materials Database"}, "ground_state": {"method": "r²SCAN+U", "program": "dft", "energy_above_hull_meV_per_atom": 13, "band_gap_eV": 1.89, "magnetic_order": "antiferromagnetic"}, "notes_on_the_results": {"notes": ["The remaining notes are on the crystal's structure and ground state.", "In its magnetic order, a distortion shifts atoms by up to 0.01 Å, which is averaged out in the structure that is given."]}, "run_times": {"this_property": ["HSE06 single point with band energies (32 atoms, 25 k-points, bands at 8 k-points, spin-polarised): 1.9 min on 32 vCPUs (AMD EPYC)."]}}